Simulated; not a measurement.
{"formula": "K2YScS4", "space_group": "P2/m", "property": "orbital make-up of the electronic states", "method": {"name": "r²SCAN, with Löwdin's projections of the states", "program": "our DFT code", "known_error": "In our tests on 61 crystals, our DFT code and VASP agreed within 0.05 eV on a centre and 1 point on a share nine times in ten, but another choice of orbitals often changes a share by 10 to 60% of itself, and typically moves a centre by 0.1 eV, or by 0.3 for an early metal's d and 0.7 for a metal's p."}, "notes": ["Our DFT code projects the states on free atoms' orbitals, made orthogonal by Löwdin's method, and our own script averages over energy, so counts and shares are approximate.", "A shell's centre is the mean energy of the middle 80% of its filled states, over all its element's atoms, and its marks are the means around their 10% and 90% points. Its count includes its share of the bonds, so a formally empty shell has one too.", "Energies are from the valence-band top, and states are counted down to −17 eV. A shell may have gaps between its marks, so its centre is a mean and needn't be a level. Weight in a distant band can pull a mark far out, and the centre too.", "The shares of the highest filled and the lowest empty state are means over any states that are degenerate with them. Those within 0.3 eV can differ, since a flatter band nearby can outweigh that state.", "The rest of the states lies in shells that aren't named, such as most elements' outer s, or in no orbital, as between the atoms. Most metals' empty p shells aren't projected on, so their neighbours' counts and shares take in part of that weight.", "The d shells of Y and Sc are wide enough to take in part of the neighbours' states, so their weight in the filled states can be too high.", "The remaining notes are on the crystal's structure and ground state.", "The gap in r²SCAN is typically 20 to 30% too narrow, by our tests."], "values": {"filled_shells": {"K 3p": {"electrons_per_atom": 6.0, "centre_eV": -13.02, "lower_mark_eV": -13.3, "upper_mark_eV": -12.6}, "Y 4d": {"electrons_per_atom": 1.8, "centre_eV": null, "lower_mark_eV": null, "upper_mark_eV": -1.2}, "Sc 3d": {"electrons_per_atom": 1.5, "centre_eV": null, "lower_mark_eV": null, "upper_mark_eV": -1.1}, "S 3p": {"electrons_per_atom": 5.0, "centre_eV": -1.62, "lower_mark_eV": -2.7, "upper_mark_eV": -0.6}}, "shares_within_0.3_eV_of_the_valence_band_top_percent": {"S 3p": 96, "Y 4d": 1, "Sc 3d": 1, "the rest": 2}, "shares_within_0.3_eV_of_the_conduction_band_bottom_percent": {"Sc 3d": 60, "Y 4d": 20, "S 3p": 7, "the rest": 13}, "shares_of_the_highest_filled_state_percent": {"S 3p": 99, "the rest": 1}, "shares_of_the_lowest_empty_state_percent": {"Sc 3d": 56, "Y 4d": 24, "S 3p": 6, "the rest": 14}}, "structure": {"cell": {"a": 6.819, "b": 3.937, "c": 7.634, "beta": 107.31}, "sites": [["K", "1a", 0, 0, 0], ["K", "1e", 0.5, 0.5, 0], ["Y", "1f", 0, 0.5, 0.5], ["Sc", "1g", 0.5, 0, 0.5], ["S", "2m", 0.2449, 0, 0.7003], ["S", "2n", 0.2789, 0.5, 0.3047]], "relaxed_in": "r²SCAN", "starting_structure": "a calculated one from the Alexandria database"}, "ground_state": {"method": "r²SCAN", "program": "our DFT code", "energy_above_hull_meV_per_atom": 12, "magnetic_order": "none"}, "notes_on_the_results": {"notes": ["Part of Y 4d lies far down, among the s bands, which pull its lower mark down to −11.2 eV, and can pull its centre too, which comes out at −3.06 eV, so neither is given as a value.", "Part of Sc 3d lies far down, among the s bands, which pull its lower mark down to −8.0 eV, and can pull its centre too, which comes out at −2.11 eV, so neither is given as a value.", "The highest energy at which K 3p holds most of the states is −12.75 eV, and the next band begins 0.65 eV above that."]}, "run_times": {"this_property": ["Our DFT code, r²SCAN single point with density of states (8 atoms, 112 k-points, 1,008-point k-mesh for the density of states): 17 s on 16 vCPUs (Intel Xeon)."]}}